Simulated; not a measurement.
{"formula": "HfAuZn2", "space_group": "Cmcm", "property": "relaxed structure and formation energy", "method": {"name": "r²SCAN", "program": "our DFT code", "known_error": "On alloys and other crystals with few anions or none in our tests, it missed measured formation enthalpies by 0.05 eV per atom and volumes by 1.5% on average. Its competing phases and elements may have used any of our builds. Put on one zero, their energies agreed within 0.13 meV per atom in nine of ten, but about one magnetic run in fifty ended in another state."}, "notes": ["A learned potential took the relaxation's first steps, and DFT finished it. No distortion of lower symmetry was looked for, except any that an order of spins or orbitals brings, so the crystal may be unstable against one.", "The values with spin–orbit coupling rest on a further run, with no atom moved. All the others leave it out. In our tests on six compounds, our DFT code and VASP differed by 0.01 eV per atom on average in the coupling's effect on the formation energy.", "The hull is built from a list of measured and predicted phases of these elements, in the same method. Most of those were relaxed by a learned potential and then loosely by DFT, which in a few left the potential's cell as it was.", "In our tests the cohesive energies of 22 transition metals missed by 0.4 eV per atom on average, and a compound carries its elements' errors in proportion.", "The states at the Fermi level are averaged over about 0.1 eV.", "The formation energy is relative to hcp Hf, fcc Au and hcp Zn.", "Our list of phases has no other structure of this formula, so none was compared."], "structure": {"cell": {"a": 4.255, "b": 9.806, "c": 6.395}, "sites": [["Hf", "4c", 0, 0.0825, 0.25], ["Au", "4c", 0, 0.7927, 0.25], ["Zn", "8f", 0, 0.3805, 0.0528]], "relaxed_in": "r²SCAN", "before_relaxation": {"source": "a calculated one from the Alexandria database", "space_group": "Cmcm", "cell": {"a": 4.294, "b": 9.853, "c": 6.497}, "sites": [["Hf", "4c", 0, 0.083, 0.25], ["Au", "4c", 0, 0.7937, 0.25], ["Zn", "8f", 0, 0.38, 0.0518]]}}, "values": {"formation_energy_eV_per_atom": -0.348, "energy_above_hull_meV_per_atom": 21, "cohesive_energy_eV_per_atom": 3.53, "band_gap_eV": 0.0, "states_at_fermi_level_per_eV_per_atom": 0.39, "unenhanced_sommerfeld_coefficient_mJ_per_K2_per_mol_of_atoms": 0.91, "density_g_per_cm3": 12.6, "volume_Å3_per_atom": 16.68, "magnetic_order": "none", "formation_energy_with_spin_orbit_eV_per_atom": -0.372, "band_gap_with_spin_orbit_eV": 0.0, "states_at_fermi_level_with_spin_orbit_per_eV_per_atom": 0.38, "dimensions_of_bonding": 3, "is_polar": false, "nearest_neighbours_Å": {"Zn–Zn": 2.44, "Au–Zn": 2.58, "Hf–Au": 2.84}, "neighbours": {"Hf": "3 Au (1 at 2.84 and 2 at 2.96 Å), 10 Zn (4 at 2.90, 4 at 3.17 and 2 at 3.18 Å) and 2 Hf at 3.58 Å [2 more Au at 3.42 Å]", "Au": "6 Zn (2 at 2.58 and 4 at 2.62 Å) and 3 Hf (1 at 2.84 and 2 at 2.96 Å)", "Zn": "2 Zn at 2.44 and 2.52 Å, 3 Au (1 at 2.58 and 2 at 2.62 Å) and 5 Hf (2 at 2.90, 2 at 3.17 and 1 at 3.18 Å)"}, "shortest_distances_of_other_pairs_Å": {"Au–Au": 3.93}, "lowest_mixture_of_other_formulas": [{"formula": "HfAuZn", "space_group": "P-62m", "share_of_atoms": 0.673, "formation_energy_eV_per_atom": -0.469, "structure_is_from": "OQMD"}, {"formula": "Hf5Zn39", "space_group": "C2/m", "share_of_atoms": 0.225, "formation_energy_eV_per_atom": -0.155, "structure_is_by_analogy": true}, {"formula": "AuZn3", "space_group": "Pm-3n", "share_of_atoms": 0.102, "formation_energy_eV_per_atom": -0.18, "structure_is_from": "the Materials Project"}], "energy_above_that_mixture_meV_per_atom": 21}, "notes_on_the_results": {"notes": ["No lower state came from starting with parallel or opposed spins."]}, "run_times": {"relaxation_and_ground_state": ["The learned potential PET-MAD, first guess at the structure, which DFT may not use (8 atoms): 9 s on 4 vCPUs (AMD EPYC).", "Our DFT code, r²SCAN single point, 8 runs (8 atoms): from 11 s (72 k-points, spin-polarised) to 28 s (240 k-points, spin-polarised, light settings) on 4 vCPUs (AMD EPYC), summing to 2.4 min.", "Our DFT code, r²SCAN single point, 4 runs (16 atoms, spin-polarised, light settings): from 12 s (120 k-points) to 27 s (160 k-points) on 16 vCPUs (AMD EPYC), summing to 75 s.", "Our DFT code, r²SCAN relaxation (8 atoms, 300 k-points, 6 steps): 13 s on 16 vCPUs (AMD EPYC).", "Our DFT code, r²SCAN single point with band energies (8 atoms, 320 k-points, bands at 261 k-points): 21 s on 16 vCPUs (AMD EPYC).", "Our DFT code, r²SCAN single point with density of states (8 atoms, 162 k-points, 1,296-point k-mesh for the density of states): 13 s on 16 vCPUs (AMD EPYC).", "Our DFT code, r²SCAN+SOC single point with density of states (8 atoms, 162 k-points, 1,296-point k-mesh for the density of states): 31 s on 16 vCPUs (AMD EPYC).", "Together these used 51 vCPU-minutes."]}}